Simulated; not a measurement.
{"material": "amorphous Ti₆₃W₂₃B₁₄", "nominal_atomic_percent": {"B": 14.0, "Ti": 63.0, "W": 23.0}, "how_its_cells_were_made": "The learned potential PET-MAD-S 1.6 cooled 6 melts of about 100 atoms (starting temperature 4000 to 4400 K) at 110 to 120 K/ps, with its pressure corrected to DFT's, to 45% of their starting temperature, and then to 300 K in a few ps. VASP, in r²SCAN at one k-point, without spin, then relaxed each glass's atoms and volume at 0 K. So fast a quench leaves more disorder than a real glass has, and the composition may really crystallise or unmix.", "cells": 6, "density": {"method": "The volume that VASP's r²SCAN gave after the learned potential's quench.", "known_error": "Against 31 measured amorphous metals it was 3% high on average, and its root-mean-square error in a change was 9%.", "g_per_cm3": 8.02}, "resistivity": {"method": "Calculated by the Kubo–Greenwood formula, in r²SCAN without spin, by our plane-wave PAW DFT code, at 500 eV on a shifted 3×3×3 mesh. The formula's delta function is broadened to a half-width of 0.1 eV at 1/e of its height. The cells' conductivities are averaged over the axes and then over the cells. The structure is VASP's relaxed one, with no thermal motion, so the temperature enters only by the Fermi function. Spin–orbit coupling, localisation beyond the cell, and a real sample's impurities, voids and surfaces are left out.", "known_error": "It narrowly missed our bar on 93 measured amorphous metals with under 40% of Mn, Fe and Co. It was about 10% low on average, and the root-mean-square error of the logarithm was 26% (32% among films), against 53% for one constant. By a split made afterwards, the 71 that are based on transition metals give 21% against 28%, with 83% of clearly different pairs in the right order, where our bar is 85%. All ten that measure over 300 µΩ cm came out at 0.4 to 0.7 of that. Only one of the 93 held nitrogen, and none was a boride or phosphide of an early transition metal.", "numerical_tests": "In tests on other cells, a 4×4×4 mesh moved seven resistivities by −2 to +7%. In PBEsol, 200 atoms moved three glasses' by about 1%, and raised a better conductor's by 19%. Our own sum on VASP's matrix elements agreed within 3% in three cells, in r²SCAN and PBEsol.", "cautions": ["Some of these results are doubtful; see the notes after them."], "at_300_k_microohm_cm": 179.0, "its_standard_error_over_the_cells": 3.0, "by_cell_microohm_cm": {"1": 183.0, "2": 168.0, "3": 174.0, "4": 179.0, "5": 186.0, "6": 184.0}, "at_other_broadenings_microohm_cm": {"0.05 eV": 184.0, "0.2 eV": 172.0, "0.4 eV": 164.0}, "notes_on_the_results": {"cautions": ["In cells 1 and 3, Bragg reflections are stronger than in most of our glasses, and such partial order can lower the resistivity.", "In cells 1, 3, 5 and 6, the program found no broadening at which the conductivity is level at 300 K.", "Among the checked alloys that were calculated at 100 to 200 µΩ cm, one constant did as well as this method (22%), so a small difference from another such alloy may not be real."]}}, "thermal_conductivity": {"method": "The electrons' part is from the same Kubo–Greenwood sums, in r²SCAN without spin, by our plane-wave PAW DFT code. The vibrations' part is by the harmonic theory of Allen and Feldman, in r²SCAN without spin, by our plane-wave PAW DFT code. That relaxed the atoms of cells 1 and 2 again, and found the force constants by perturbation theory, at 500 eV and Γ with the levels smeared by 0.2 eV. They were interpolated to 4×4×4 wavevectors, and the theory's delta function was given a standard deviation of 0.66 to 0.67 meV. The structure is frozen at every temperature. Anharmonicity and the long free paths of sound waves are left out.", "known_error": "It failed our check on 17 totals from laboratories, with a root-mean-square error of the logarithm of 44%, against 42% for a guess from one resistivity for all. Without one paper's three Fe–Sn films, whose values are indirect, those are 27 and 39%. By a split made afterwards, the seven non-magnetic ones, all bulk glasses of Zr or Pd, give 9 and 15%, but are too few to judge by. The electrons' part has the resistivity's error. In five non-magnetic glasses the vibrations' part was 0.4 to 0.8 of what the measured total leaves after the Wiedemann–Franz law. Only room temperature was compared.", "total_at_300_k_w_per_m_k": 4.75, "electrons_part_at_300_k_w_per_m_k": 4.14, "their_lorenz_number_v2_per_k2": 2.47e-08, "vibrations_part_at_300_k_w_per_m_k": 0.61, "total_by_temperature_w_per_m_k": {"100 K": 1.8, "150 K": 2.58, "200 K": 3.32, "250 K": 4.04, "300 K": 4.75, "400 K": 6.18, "500 K": 7.62, "600 K": 9.09}}, "thermopower": {"method": "The same Kubo–Greenwood sums, in r²SCAN without spin, by our plane-wave PAW DFT code.", "known_error": "It isn't converged in the mesh or the broadening, and halving or doubling that flipped its sign in about a third of 270 alloys. In three papers' nine glasses, eight of them based on Ca or Ga, its sign was right, and its root-mean-square error was 4 µV/K, against 6 for guessing zero. It didn't follow their changes with composition.", "at_300_k_microvolt_per_k": 2.5, "its_standard_error_over_the_cells": 0.9, "at_other_broadenings_microvolt_per_k": {"0.05 eV": -0.9, "0.2 eV": 2.5}}, "density_of_states": {"method": "Our sums over the same levels, in r²SCAN without spin, by our plane-wave PAW DFT code, each broadened by exp(−x²/s²) with s = 0.15 eV, and counting both spins.", "known_error": "It wasn't checked against measurements. A measured Sommerfeld coefficient is larger than the bare one, by the electrons' coupling to vibrations and spins.", "at_the_fermi_level_per_ev_and_atom": 0.91, "bare_sommerfeld_coefficient_mj_per_k2_and_mole_of_atoms": 2.1, "by_depth_below_the_fermi_level_per_ev_and_atom": {"0.5 eV": 1.1, "1 eV": 1.14, "1.5 eV": 1.09, "2 eV": 0.93, "2.5 eV": 0.8, "3 eV": 0.71, "3.5 eV": 0.6, "4 eV": 0.43, "4.5 eV": 0.31, "5 eV": 0.24, "5.5 eV": 0.16, "6 eV": 0.09, "6.5 eV": 0.07, "7 eV": 0.03, "7.5 eV": 0.13, "8 eV": 0.16}}, "thermodynamics": {"method": "Our harmonic sums over the modes of cells 1 and 2, in r²SCAN without spin, by our plane-wave PAW DFT code, at constant volume and with no part for electrons or spins.", "known_error": "They weren't checked against measurements. They leave out anharmonicity, expansion, the glass transition and the configurational entropy.", "heat_capacity_j_per_g_k": {"100 K": 0.174, "150 K": 0.233, "200 K": 0.266, "250 K": 0.287, "300 K": 0.3, "400 K": 0.314, "500 K": 0.322, "600 K": 0.327}, "vibrational_entropy_at_300_k_j_per_k_and_mole_of_atoms": 28.8, "zero_point_energy_mev_per_atom": 42.2}, "run_times": ["r²SCAN ground state and Kubo–Greenwood sums in our DFT code, 6 runs (100 atoms): 228 to 264 s each on 16 vCPUs (AMD EPYC).", "r²SCAN relaxation, perturbation theory and Allen–Feldman sums in our DFT code, 2 runs (100 atoms): 618 to 695 s each on 16 vCPUs (AMD EPYC)."]}